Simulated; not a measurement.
{"formula": "SrScRuO6", "space_group": "P312", "property": "Mössbauer parameters", "of": {"nucleus": "99Ru"}, "method": {"name": "r²SCAN", "program": "dft", "known_error": "In our tests its isomer shifts missed 11 measured ones by 0.06 mm/s on average, of a range of 1.9."}, "notes": ["The parameters are for atoms at rest. Velocities are for the γ ray of 89.4 keV. The coupling is eQVzz, for the excited level's tabulated quadrupole moment Q of +231 mb (Stone, IAEA, INDC(NDS)-0833, 2021).", "The hyperfine field rests on the calculated magnetic order, leaves out its orbital and dipolar parts, which can be as large, and isn't given as a value. In our tests on two oxides, with parallel spins, it was 0.9 and 2.9 times the measured one.", "The isomer shift is against Ru metal, from the density at the nucleus by a straight line that is fitted to the measured shifts of 11 sites. Four of those are complex ions, which we calculated in salts of our own choice. We haven't compared this nucleus's calculated couplings with measured ones.", "The gradients are those of the magnetic state, whose order, uneven filling of the orbitals or slight distortion can give a site a gradient or an asymmetry that the structure's symmetry forbids.", "The gradient at Ru depends on how its open d shell is filled, which spin–orbit coupling, left out here, can change. In our tests on four salts of Fe with nearly degenerate d orbitals, the splittings were mostly 1.6 to 3 times too large.", "The remaining notes are on the crystal's structure and ground state.", "Without a U, r²SCAN can turn an insulating oxide or halide with moments into a metal.", "r²SCAN can give a metal moments that are too large, or that the real one lacks, and can choose the wrong order."], "caution": "The crystal's structure or ground state is in some doubt; see the notes after the results.", "structure": {"cell": {"a": 5.277, "c": 5.287}, "sites": [["Sr", "1a", 0, 0, 0], ["Sc", "1d", "1/3", "2/3", 0.5], ["Ru", "1f", "2/3", "1/3", 0.5], ["O", "6l", 0.3872, 0.0284, 0.7025]], "relaxed_in": "r²SCAN", "starting_structure": "a calculated one from the Alexandria database"}, "values": {"sites": {"Ru": {"isomer_shift_mm_per_s": 0.55, "quadrupole_coupling_mm_per_s": -0.03, "Vzz_1e21_V_per_m2": -0.44, "asymmetry": 0, "Vzz_axis": "along c", "contact_hyperfine_field_T": null}}}, "ground_state": {"method": "r²SCAN", "program": "dft", "energy_above_hull_meV_per_atom": 155, "magnetic_order": "ferromagnetic", "kind_of_order_is_decided_in_this_method": false}, "notes_on_the_results": {"notes": ["At Ru the calculation gives a contact hyperfine field of −21.1 T, counted as positive along the crystal's net spin moment.", "By Löwdin's projections, Ru's d orbitals hold 5.82 electrons, and dxy + dx²−y² − (dxz + dyz)/2 − dz² is 0.00, with z along the axis of Vzz. These counts move charge from anions to cations, so they compare only between sites with like neighbours, and to about 0.03 electron. A positive imbalance makes Vzz more positive, but uneven p orbitals, which aren't counted, often outweigh it.", "The remaining notes are on the crystal's structure and ground state.", "The magnetic order is undecided, since the lowest states are too close to rank with confidence.", "The Ru ions lie on a symmetry axis and, by a rough count from the net moment, may have their d level partly filled. Uniform strains that split it led to no clearly lower state, but no run started from a Jahn–Teller distortion that alternates from ion to ion. So r²SCAN could have missed a gap that needs such a distortion, or an order of the orbitals or charges.", "The ground state leaves out spin–orbit coupling, which is strong on Ru, and can change or remove the moments, and with them the order and any gap."]}, "run_times": {"this_property": ["r²SCAN single point with electric field gradients, 2 runs (9 atoms, spin-polarised): 53 s (12×12×12 k-mesh) and 85 s (16×16×16 k-mesh) on 16 vCPUs (AMD EPYC).", "r²SCAN single point (9 atoms, 1,536 k-points, spin-polarised): 49 s on 16 vCPUs (AMD EPYC).", "Together these used 50 vCPU-minutes."]}}